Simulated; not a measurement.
{"formula": "Zr4BN2", "space_group": "Cmcm", "property": "surface energy and work function", "of": {"face": "(1 0 0)", "termination": "Zr4BN2, with Zr4BN2 at 1.66 Å beneath it as cut"}, "method": {"name": "r²SCAN on a slab", "program": "dft", "known_error": "In our r²SCAN tests, work functions were 0.2 eV too low on average and up to 0.7 (37 faces of 16 crystals), and five elements' mean surface energies within 21% of measurement; compounds' are untested."}, "notes": ["The surface stress is rough: in our test on one face of a metal, it went from 0.8 to 1.9 N/m with the mesh and the thickness.", "The slab is bare and stoichiometric. A learned potential (PET-OMat) chose its cut and starting positions, from which r²SCAN relaxed it. A reconstruction may have been missed, and no other thickness was tried."], "structure": {"cell": {"a": 3.328, "b": 10.737, "c": 11.173}, "sites": [["Zr", "4a", 0, 0, 0], ["Zr", "4c", 0, 0.445, 0.25], ["Zr", "8f", 0, 0.2703, 0.6153], ["B", "4c", 0, 0.1077, 0.25], ["N", "8f", 0, 0.365, 0.0635]], "relaxed_in": "r²SCAN", "starting_structure": "a calculated one from the Alexandria database", "slab": {"atoms": 98, "thickness_A": 11.6, "surface_cell": {"a": 10.74, "b": 11.17, "gamma": 90.0}}}, "values": {"surface_energy_J_per_m2": 2.61, "work_function_eV": 3.41, "tensile_surface_stress_averaged_over_directions_N_per_m": 1.2, "outer_atoms_move_out_from_slab_middle_A": {"Zr": {"least": -0.21, "greatest": 0.02}, "B": -0.29, "N": -0.18}}, "ground_state": {"method": "r²SCAN", "program": "dft", "energy_above_hull_meV_per_atom": 56, "magnetic_order": "none"}, "notes_on_the_results": {"notes": ["The cut breaks 36.7 Zr–Zr (3.10 to 3.33 Å), 13.3 Zr–N (2.28 to 2.32 Å) and 10.0 Zr–B (2.41 to 2.60 Å) bonds per nm², for the two new faces together."]}, "run_times": {"this_property": ["The learned potential PET-OMat, first guess at the structure, which DFT may not use (14 atoms): 7 s on 4 vCPUs (Intel Xeon).", "The learned potential PET-OMat, screening and relaxations of candidate slabs, 4 runs (at most 112 atoms): from 33 s (1 face) to 7.4 min (14 faces) on 16 vCPUs, summing to 9.3 min.", "r²SCAN relaxation in a fixed cell, 4 runs (cell with vacuum): from 22 s (14 atoms, 121 k-points, 5 steps) to 2.5 min (28 atoms, 44 k-points, 7 steps) on 16 vCPUs, summing to 6.2 min.", "r²SCAN single point, 5 runs: from 26 s (14 atoms, 170 k-points, cell with vacuum) to 78 s (70 atoms, 40 k-points, cell with vacuum) on 16 vCPUs (AMD EPYC), summing to 4.5 min.", "r²SCAN single point, 2 runs (14 atoms): 53 s (1,020 k-points) and 85 s (1,080 k-points) on 4 vCPUs (Intel Xeon 6975P-C).", "r²SCAN single point (28 atoms, 612 k-points): 4 s on one H100 GPU.", "Together these used 5.5 vCPU-hours and 4 s of an H100.", "These runs were for 4 cuts of its faces together."]}}